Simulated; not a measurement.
{"formula": "K2CaCdBi2", "space_group": "Ibam", "property": "orbital make-up of the electronic states", "method": {"name": "r²SCAN+rVV10, with Löwdin's projections of the states", "program": "our DFT code", "known_error": "In our tests on 61 crystals, our DFT code and VASP agreed within 0.05 eV on a centre and 1 point on a share nine times in ten, but another choice of orbitals often changes a share by 10 to 60% of itself, and typically moves a centre by 0.1 eV, or by 0.3 for an early metal's d and 0.7 for a metal's p."}, "notes": ["Our DFT code projects the states on free atoms' orbitals, made orthogonal by Löwdin's method, and our own script averages over energy, so counts and shares are approximate.", "A shell's centre is the mean energy of the middle 80% of its filled states, over all its element's atoms, and its marks are the means around their 10% and 90% points. Its count includes its share of the bonds, so a formally empty shell has one too.", "In our tests against measurement (in arXiv:1505.05245 and arXiv:2007.11150), r²SCAN put the d states of Zn and Cd 1.6 to 3.2 eV too high.", "Energies are from the valence-band top, and states are counted down to −17 eV. A shell may have gaps between its marks, so its centre is a mean and needn't be a level. Weight in a distant band can pull a mark far out, and the centre too.", "The shares of the highest filled and the lowest empty state are means over any states that are degenerate with them. Those within 0.3 eV can differ, since a flatter band nearby can outweigh that state.", "The empty d shell of Ca is projected on for the shares, and not for the counts.", "The d shell of Ca is wide enough to take in part of the neighbours' states, so its weight in the filled states can be too high.", "These states are calculated without spin–orbit coupling, which would split Bi 6p, and could mix or swap the make-up of the band edges.", "The remaining notes are on the crystal's structure and ground state.", "The ground state's two gaps alone don't show whether spin–orbit coupling has inverted the bands.", "Without spin–orbit coupling, the gap in r²SCAN+rVV10 of a compound of Pb, Bi or Po can be far wider than the real one, as it is in PbTe and Bi₂Te₃.", "With spin–orbit coupling a gap in r²SCAN+rVV10 is usually too narrow, unless the bands are inverted, so it needn't be nearer the real one than the gap without."], "caution": "Some of these results are doubtful; see the notes after them.", "structure": {"cell": {"a": 7.149, "b": 16.673, "c": 7.306}, "sites": [["K", "8j", 0.2309, 0.3244, 0], ["Ca", "4a", 0, 0, 0.25], ["Cd", "4b", 0.5, 0, 0.25], ["Bi", "8j", 0.238, 0.6066, 0]], "relaxed_in": "r²SCAN+rVV10", "starting_structure": "a calculated one from the Alexandria database"}, "values": {"filled_shells": {"K 3p": {"electrons_per_atom": 6.0, "centre_eV": -14.61, "lower_mark_eV": -14.7, "upper_mark_eV": -14.5}, "Cd 4d": {"electrons_per_atom": 10.0, "centre_eV": -8.36, "lower_mark_eV": -8.6, "upper_mark_eV": -8.2}, "Bi 6s": {"electrons_per_atom": 1.8, "centre_eV": -9.85, "lower_mark_eV": -10.1, "upper_mark_eV": -7.8}, "Bi 6p": {"electrons_per_atom": 4.7, "centre_eV": -1.02, "lower_mark_eV": -2.8, "upper_mark_eV": -0.2}}, "shares_within_0.3_eV_of_the_valence_band_top_percent": {"Bi 6p": 83, "Ca 3d": 12, "Cd 4d": 1, "the rest": 4}, "shares_within_0.3_eV_of_the_conduction_band_bottom_percent": {"Bi 6s": 22, "Bi 6p": 15, "Ca 3d": 7, "the rest": 56}, "shares_of_the_highest_filled_state_percent": {"Bi 6p": 79, "Ca 3d": 19, "Cd 4d": 1, "the rest": 1}, "shares_of_the_lowest_empty_state_percent": {"Bi 6s": 26, "Bi 6p": 8, "Ca 3d": 2, "the rest": 64}}, "ground_state": {"method": "r²SCAN+rVV10", "program": "our DFT code", "energy_above_hull_meV_per_atom": 2, "magnetic_order": "none"}, "notes_on_the_results": {"notes": ["The highest energy at which K 3p holds most of the states is −14.53 eV, and the next band begins 4.30 eV above that.", "The rest of the states lies in shells that aren't named, such as most elements' outer s, or in no orbital, as between the atoms. At the conduction-band bottom it is so large that the named shells are a poor description. Most metals' empty p shells aren't projected on, so their neighbours' counts and shares take in part of that weight."]}, "run_times": {"this_property": ["Our DFT code, r²SCAN+rVV10 single point with density of states, 2 runs (12 atoms, 5×5×5 k-mesh, 9×9×9 k-mesh for the density of states): 26 to 28 s each on 16 vCPUs (AMD EPYC).", "Of these, the runs added for the analysis of the shells (methods run: r²SCAN+rVV10) used 7.5 vCPU-minutes.", "Of these, the runs added for the analysis of the band edges (methods run: r²SCAN+rVV10) used 6.9 vCPU-minutes.", "A calculation may also rest on runs that weren't added for it."]}}